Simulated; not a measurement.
{"formula": "K3Cu3Th2S7", "space_group": "Cmcm", "property": "the band gap in LAK, TASK, mTASK or HLE17, semilocal stand-ins for a hybrid", "method": {"name": "a meta-GGA made for gaps, starting from the crystal as relaxed in r²SCAN", "program": "VASP 6.6.1", "settings": {"functional": "mTASK"}, "run_in": "mTASK", "in_general": "Each meta-GGA is self-consistent on the ground state's structure and magnetic order, without spin–orbit coupling. Against measured gaps, our mean signed errors for s–p semiconductors and for insulators over 4.5 eV were: TASK +0.1 and −0.5 eV, mTASK +0.4 and +0.5, LAK −0.2 and −2.4, HLE17 −0.3 and −1.7, and r²SCAN −0.6 and −2.5. All were low for oxides with empty d shells, and TASK averaged −0.7 in oxides and fluorides. VASP gives the levels, and our own scripts find the band edges. Any check in GPAW calls Libxc through a wrapper of our own for LAK and HLE17, and makes some of its PAW files afresh.", "caveats": ["Its structure was published in Pbcn, which lies within 0.1 Å of Cmcm, the group used here."]}, "values": {"band_gap_in_mTASK_in_eV": 2.36, "excess_of_the_least_direct_gap_over_the_band_gap_in_mTASK_in_eV": 0}, "structure": {"cell": {"a": 4.057, "b": 14.172, "c": 24.698}, "sites": [["K", "4c", 0, 0.0693, 0.25], ["K", "8f", 0, 0.454, 0.5618], ["Cu", "4c", 0, 0.3417, 0.25], ["Cu", "8f", 0, 0.2627, 0.0372], ["Th", "8f", 0, 0.1904, 0.6418], ["S", "4c", 0, 0.7496, 0.25], ["S", "8f", 0, 0.1427, 0.532], ["S", "8f", 0, 0.1819, 0.1196], ["S", "8f", 0, 0.4346, 0.1728]], "relaxed_in": "r²SCAN", "starting_structure": "a calculated one from the Materials Project"}, "notes_on_the_results": {"notes": ["Band gap in mTASK, by VASP, on the structure that r²SCAN gave: 2.36 eV, direct, at the zone-boundary point k = (0, 1, 0). Here k is in the reciprocal axes of the conventional cell.", "Band gap in r²SCAN itself, by our DFT code in the ground state: 1.61 eV, direct, at the zone-boundary point k = (0, 1, 0)."]}, "run_times": {"this_calculation": ["VASP, mTASK ground state and band-edge search (30 atoms, 20 k-points): 65 min on 16 vCPUs (Intel Xeon)."]}}